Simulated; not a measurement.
{"title": "Selective deposition: binding and first reactions of PhNMe₂ [N,N-dimethylaniline] on amorphous Si₃N₄ with 4.3 NH₂ and 4.3 NH per nm²", "series": [{"series": "Selective deposition: PhNMe₂ [N,N-dimethylaniline] on each surface", "what_changes": "the surface"}, {"series": "Selective deposition: each inhibitor on amorphous Si₃N₄ with 4.3 NH₂ and 4.3 NH per nm²", "what_changes": "the inhibitor"}], "method": {"slab": "The slab was cut from a glass that learned NEP potentials quenched from the melt, and that r²SCAN+rVV10 relaxed to zero stress. Its lower part is held, and the cut bonds there are capped with H. The learned PET-MAD-S 1.6 annealed both the glass and the slab's top, and r²SCAN+rVV10 then chose among several forms. For this record DFT relaxed all but the 39 held atoms of the slab's 105 (Si₃₁N₄₆H₂₈), in a periodic cell of 10.73 by 10.87 Å at 87° (1.16 nm²) that is 32.5 Å high.", "dft": "Plane-wave PAW DFT, with a cutoff of 510 eV (around which the plane waves fade out), the Γ point alone, Gaussian smearing of 0.01 eV and a dipole correction. Each gas is one molecule in a box, at the same cutoff. Structures were converged on r²SCAN+rVV10's own forces, to 0.03 eV/Å unless a doubt says otherwise, by our optimiser, in which a learned potential only chooses the next point. Each energy is then a single point with a search for lower electronic states, magnetic ones included. The values in HSE06-D3(BJ), optB88-vdW, rev-vdW-DF2 and ωB97M-V are such single points on r²SCAN+rVV10's structures, and not those methods' own minima or saddles.", "search_for_poses": "Poses of the whole molecule were proposed by the learned potential PET-MAD-S 1.6.0 and another learned potential, from 240 starts and by brief heating. DFT relaxed 6 of the lowest. The bound state is the lowest that stayed whole, of those and of the reactions' own starts, and a lower one may exist.", "search_for_reactions": "None of the sorts of reaction that we search suits this molecule and face, so only its binding was calculated. That doesn't show that it can't react.", "states": "All of these are r²SCAN+rVV10's, unless a key names another method. An atom's number is its place in the cell, and a bonded neighbour is any atom within about 1.3 times the sum of the covalent radii, which at a saddle can be a mere contact. An imaginary wavenumber is from DFT's curvature along a direction that the optimiser's model gave, so its size is a lower limit. A slab's gap and edges are those of the whole thin slab at its k-points, surface states and underside included, so they aren't the material's own. Where a molecule has no bound empty level, its LUMO is a state of its box. The dipole is the whole cell's, and is positive where its positive end is on top. Positions are those of the molecule and the atoms that hold it, with the vacuum along +z."}, "known_errors": ["This method's transition states missed our check against measurements: r²SCAN+rVV10 put 18 of 19, mostly of small molecules on silicon and metals, lower against the gas than experiments do, and was off by 0.38 eV on average (76% of their mean size, or 3.7 decades in a rate at 250 °C), and rev-vdW-DF2 by 0.30 eV (59%). A second check judged r²SCAN+rVV10's mean errors by pass marks that we fixed beforehand. Its measurements are mostly of small molecules, and its desorptions mostly of weakly bound ones, near 200 K. The 55 free-energy barriers to desorption from metals were 22% off, mostly too high, which passes, but is no better than guessing one value for all (rev-vdW-DF2 was 30% off, mostly too low, and misses). Without Au and Ag r²SCAN+rVV10's error is 32%, which would miss. The 31 on bare oxides and graphite were 18% off, which passes (rev-vdW-DF2 was 29% off, and misses). The 20 prefactors of desorption were 1.5 decades off, mostly too high, which only just passes, but is no better than guessing one value for all. The 16 free-energy barriers to a first reaction on metals were 26% off, mostly too low, which misses (rev-vdW-DF2 was 26% off, mostly too low, and misses). The 14 free-energy barriers to a layer's decomposition on metals were 51% off, mostly too high, which misses, and is no better than guessing one value for all (rev-vdW-DF2 was 50% off, and misses). The worst was four times too high, in a perfect layer that left its fragments no free site, and 3 more layers gave no value. The 10 chances that a precursor reacts at a collision were 4.2 decades off, too high in 8, which misses, and is no better than guessing one value for all (rev-vdW-DF2 was 4.0 decades off, too high in 8, and misses). About half of those references are our estimates from the dose that saturates a face, whereas the calculation is for its best site. The 12 chances that H₂ or CH₄ reacts at a collision with a metal were 1.6 decades off, too high in 12, which passes (rev-vdW-DF2 was 1.0 decades off, too high in 10, and passes). The 43 full layers' densities were 27% off, which misses. On metals the outcome was right for 42 of 43 molecules that react on heating, and 18 of 27 that leave whole, which misses. Another 5 of its slowest cases hadn't ended. No rate was checked for a precursor of Mo, Ru or Hf, on a native oxide, or for any precursor on a layer.", "In r²SCAN+rVV10, 39 bound states moved by 0.02 eV on average (1% of the binding), and by 0.2 eV at most. The tops of 34 fastest reactions moved by 0.11 eV (11% of the barrier): four were lower by 0.1 to 0.5 eV, and three were higher, the worst by 0.8 and 1.2 eV. Once a slower reaction's top fell by 0.5 eV, which made it the fastest. Both searches share their potentials and their rules for sites, so they can miss the same path.", "Outside the rates, energies are electronic ones, extrapolated to no smearing, with no zero-point, thermal or entropy terms and no spin–orbit coupling. They hold for this slab and coverage, and the slab's size wasn't varied for this case.", "The face is one ideal slab, without steps, defects or impurities other than any that its description names, and it carries one such molecule in each cell.", "These are calculated steps on ideal slabs, and no forecast of whether or where a film grows, even where the methods agree. A rule that we built on such steps called 22 of 50 published cases of selective deposition rightly (44%), where always saying “no selectivity” gets 25.", "The Si₃N₄ slab isn't in its lowest form. The values here count from the slab as it was prepared, unless they say otherwise."], "doubts": ["This is one patch of 1.2 nm² of one glass, whose sites differ from each other and from other patches'. Its top has tetrahedra that share an edge, which may be unusually reactive."], "binding": {"reference": "The binding counts from another form of the surface, 0.02 eV below the prepared one in r²SCAN+rVV10, which was met in this search, so that the surface's own rearrangement isn't taken for binding. “The surface alone” below is that form, whose levels and dipole can differ from the prepared one's.", "value": {"quantity": "adsorption energy, which is negative where it binds. With its sign turned it's the barrier to desorption, if none lies in the way of adsorption", "eV": {"r²SCAN+rVV10": -0.8, "HSE06-D3(BJ)": -0.9, "optB88-vdW": -0.93, "rev-vdW-DF2": -0.71, "ωB97M-V": -0.9}, "agreement": "The slab's 5 methods with dispersion agree on the sign, and span 0.22 eV, or 28% of r²SCAN+rVV10's value."}, "relaxed_poses_above_the_lowest_in_r²SCAN+rVV10_eV": "0.00, 0.01, 0.05, 0.06, 0.06, 0.13. These are the relaxations' own energies, before any search for a lower magnetic state.", "held_by": "no bond or hydrogen bond, going by distances", "shortest_distances_Å": {"its H to the face's H": 2.02}, "states": {"the surface alone": {"bonded_neighbours_Å": {"H87": "N68 1.01", "H104": "N103 1.01"}, "bader_charges_e": {"H87": 0.41, "H104": 0.39}, "gap_eV": {"r²SCAN+rVV10": 3.91, "HSE06-D3(BJ)": 4.61}, "band_edges_from_the_vacuum_eV": {"r²SCAN+rVV10": {"highest_filled": -4.76, "lowest_empty": -0.85}, "HSE06-D3(BJ)": {"highest_filled": -5.39, "lowest_empty": -0.79}}, "dipole_e_Å": 0.33}, "the free molecule": {"bonded_neighbours_Å": {"N107": "C109 1.38, C108 1.45, C106 1.45", "H120": "C108 1.09", "H123": "C112 1.08"}, "bader_charges_e": {"N107": -1.19, "H120": 0.01, "H123": 0.01}, "homo_lumo_gap_eV": {"r²SCAN+rVV10": 4.02, "HSE06-D3(BJ)": 4.66}}, "the bound molecule": {"bonded_neighbours_Å": {"H87": "N68 1.01", "H104": "N103 1.01", "N107": "C109 1.40, C106 1.45, C108 1.46", "H120": "C108 1.09", "H123": "C112 1.08"}, "bader_charges_e": {"H87": 0.42, "H104": 0.38, "N107": -1.16, "H120": 0.01, "H123": 0.0, "sum over the atoms from the gas": -0.02}, "gap_eV": {"r²SCAN+rVV10": 3.91, "HSE06-D3(BJ)": 4.48}, "dipole_e_Å": 0.27}}, "vibrations": {"method": "r²SCAN+rVV10, harmonic, with imaginary wavenumbers written as negative", "moving_atoms": "C8H11N", "zero_point_energy_less_the_reactants_eV": 0.03, "wavenumbers_per_cm": [3201, 3193, 3174, 3160, 3147, 3129, 3123, 3083, 3054, 2951, 2943, 1637, 1605, 1537, 1521, 1504, 1493, 1488, 1480, 1473, 1434, 1375, 1356, 1346, 1231, 1221, 1189, 1177, 1160, 1119, 1109, 1068, 1057, 1009, 992, 972, 953, 888, 825, 773, 754, 718, 630, 553, 525, 472, 430, 420, 331, 300, 259, 207, 163, 117, 84, 73, 51, 44, 29, 23]}, "positions_Å": "N68 7.85 11.13 12.86; H87 8.29 10.98 13.76; N103 12.19 12.52 14.91; H104 2.24 12.22 15.48; C106 9.46 12.50 17.06; N107 8.67 11.59 16.25; C108 9.35 10.32 16.02; C109 7.29 11.57 16.49; C110 6.47 10.56 15.96; C111 5.10 10.58 16.15; C112 4.50 11.58 16.90; C113 5.29 12.59 17.43; C114 6.67 12.59 17.24; H115 9.16 13.53 16.89; H116 10.50 12.39 16.75; H117 9.38 12.29 18.13; H118 9.38 9.70 16.93; H119 10.36 10.52 15.67; H120 8.86 9.73 15.24; H121 6.90 9.75 15.38; H122 4.50 9.80 15.71; H123 3.43 11.56 17.09; H124 4.85 13.38 18.03; H125 7.25 13.38 17.68"}, "rates": {"about": "Rates are by transition-state theory, from each named method's energies on r²SCAN+rVV10's structures, with a value for each temperature. The spread is the range of the methods' logarithms. rev-vdW-DF2 and optB88-vdW are close kin, so their agreement shows little. Gases are ideal, with their translation, rigid rotation, symmetry number and spin. Calculated vibrations are r²SCAN+rVV10's harmonic ones, of the whole molecule and of the surface's light atoms that it engages. A small imaginary one counts as real, and any under 50 cm⁻¹ is raised to that. Every site is taken to cover 0.2 nm², to match the calculated one, to ignore its neighbours and to trap each molecule that strikes it while it's empty. Desorption follows from that by detailed balance. “At once” marks a constant over kT/h, about 10¹³ s⁻¹, where this theory fails and no spread is given. Tunnelling, other conformers and a weakly bound molecule's free gliding are left out, so the spread isn't the whole error. These are single steps on an ideal face, and not rates of growth.", "celsius": [150, 250, 350, 450], "gas_pressure_Pa": 10, "log10_collisions_with_a_site_per_second": [4.4, 4.3, 4.3, 4.3], "the_whole_molecule": {"vibrations": "calculated", "entropy_of_adsorption_J_per_mol_K_at_250_C_and_1_bar": -179, "desorption": {"log10_prefactor_per_second_at_250_C": 17.5, "arrhenius_activation_energy_eV_at_250_C": {"r²SCAN+rVV10": 0.68, "rev-vdW-DF2": 0.6, "optB88-vdW": 0.82, "HSE06-D3(BJ)": 0.78, "ωB97M-V": 0.79}, "log10_rate_constant_per_second": {"r²SCAN+rVV10": [9.3, 10.9, 11.9, 12.7], "rev-vdW-DF2": [10.3, 11.7, 12.6, "at once"], "optB88-vdW": [7.7, 9.6, 10.8, 11.7], "HSE06-D3(BJ)": [8.1, 9.9, 11.1, 12.0], "ωB97M-V": [8.1, 9.9, 11.1, 11.9], "spread": [2.6, 2.1, 1.8, null]}}, "log10_share_of_sites_taken_if_it_did_not_react": {"r²SCAN+rVV10": [-4.9, -6.6, -7.6, -8.4], "rev-vdW-DF2": [-6.0, -7.4, -8.3, -9.0], "optB88-vdW": [-3.3, -5.3, -6.5, -7.5], "HSE06-D3(BJ)": [-3.7, -5.6, -6.8, -7.7], "ωB97M-V": [-3.7, -5.6, -6.8, -7.7], "spread": [2.7, 2.1, 1.8, 1.5]}}}, "run_times": ["placing of the adsorbate's starts, by geometry alone: 5 s on 4 vCPUs (Intel Xeon).", "relaxations with a learned potential, and not DFT, 2 runs (125 atoms): 2 to 47 s each on one shared H100.", "anneals by molecular dynamics, and relaxations with a learned potential, and not DFT (125 atoms): 36 s on one shared H100.", "search for poses with the learned potential PET-MAD-S 1.6.0 and D3 (125 atoms): 1,866 s on 16 vCPUs (AMD EPYC).", "r²SCAN+rVV10 relaxation, with the learned potential PET-MAD choosing the steps, 8 runs (105 to 125 atoms): 31 to 65 s each on 16 vCPUs (AMD EPYC, Intel Xeon).", "r²SCAN+rVV10 single point, with a search for lower electronic states, 3 runs (105 to 125 atoms): 36 to 63 s each on 16 vCPUs (AMD EPYC).", "r²SCAN+rVV10 relaxation of a molecule in the DFT code, with the learned potential PET-MAD choosing the steps (20 atoms): 29 s on 8 vCPUs (AMD EPYC).", "r²SCAN+rVV10 single point of a molecule in the DFT code, with a search for lower electronic states (20 atoms): 43 s on 8 vCPUs (AMD EPYC).", "r²SCAN+rVV10 force constants by finite differences in the DFT code, 3 runs (125 atoms): 249 to 482 s each on 16 vCPUs (AMD EPYC, Intel Xeon).", "r²SCAN+rVV10 force constants by finite differences in the DFT code (20 atoms): 574 s on 8 vCPUs (AMD EPYC).", "rev-vdW-DF2 single point, with a search for lower electronic states, 2 runs (105 to 125 atoms): 31 to 35 s each on 16 vCPUs (AMD EPYC).", "optB88-vdW single point, with a search for lower electronic states, 2 runs (105 to 125 atoms): 32 to 42 s each on 16 vCPUs (AMD EPYC, Intel Xeon).", "HSE06-D3(BJ) single point, with a search for lower electronic states, 2 runs (105 to 125 atoms): 13 to 15 s each on one H100.", "ωB97M-V single point, with a search for lower electronic states, 2 runs (105 to 125 atoms): 25 to 33 s each on one H100.", "rev-vdW-DF2 single point of a molecule in the DFT code, with a search for lower electronic states (20 atoms): 22 s on 8 vCPUs (AMD EPYC).", "optB88-vdW single point of a molecule in the DFT code, with a search for lower electronic states (20 atoms): 23 s on 8 vCPUs (AMD EPYC).", "HSE06-D3(BJ) single point of a molecule in the DFT code, with a search for lower electronic states (20 atoms): 11 s on one H100.", "ωB97M-V single point of a molecule in the DFT code, with a search for lower electronic states (20 atoms): 16 s on one H100."]}